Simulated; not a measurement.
{"formula": "Ba2SnTe2S2", "space_group": "P2_1/m", "property": "electronic permittivity and Born charges", "method": {"name": "HSE06 perturbation theory, with the ions held, on the structure from r²SCAN+rVV10", "program": "dft", "known_error": "In our tests of HSE06 on 19 crystals without moments, the electronic permittivity was typically 2% from the measured one, and at worst 35% too low."}, "notes": ["The indices and the reflectance, at normal incidence, hold well below the gap and above the vibrations, and the polarisability is by Clausius and Mossotti's relation. A single permittivity is a mean over directions, and the single index and the reflectance follow from the mean electronic permittivity. The principal indices are listed lowest first, and the birefringence is their spread.", "Tensors have x along a and y in the plane of a and b, and a Born tensor is that of the atom at its site's listed position, with a row for each direction of the field. An element's sites are numbered in the structure's order.", "The structure's stability wasn't tested in HSE06.", "The values leave out spin–orbit coupling.", "The remaining notes are on the crystal's structure and ground state.", "Without spin–orbit coupling, a narrow gap in r²SCAN+rVV10 of a compound of Sb, Te, Hg or Tl can be too wide as well as too narrow."], "caution": "Some of these results are doubtful; see the notes after them.", "structure": {"cell": {"a": 7.555, "b": 7.127, "c": 9.043, "beta": 107.29}, "sites": [["Ba", "2e", 0.1939, 0.25, 0.0459], ["Ba", "2e", 0.2152, 0.25, 0.5581], ["Sn", "2e", 0.7649, 0.25, 0.6876], ["Te", "2e", 0.5903, 0.25, 0.3791], ["Te", "2e", 0.6083, 0.25, 0.921], ["S", "4f", 0.0124, 0.0034, 0.2582]], "relaxed_in": "r²SCAN+rVV10", "starting_structure": "a guess, made by putting other elements into another crystal's structure, and relaxing or resizing it with learned potentials"}, "values": {"electronic_permittivity": 5.95, "refractive_index": 2.44, "principal_refractive_indices": [2.356, 2.359, 2.596], "birefringence": 0.24, "reflectance_below_the_gap": 0.175, "electronic_polarisability_Å3_per_formula_unit": 34.6, "electronic_permittivity_tensor": [[5.63, 0, -0.27], [0, 5.55, 0], [-0.27, 0, 6.67]], "born_charges_e": [{"site": "Ba1", "mean": 2.91, "tensor": [[2.63, 0, 0.38], [0, 2.75, 0], [0.13, 0, 3.34]]}, {"site": "Ba2", "mean": 2.58, "tensor": [[2.87, 0, -0.34], [0, 2.69, 0], [-0.06, 0, 2.18]]}, {"site": "Sn", "mean": 2.56, "tensor": [[2.43, 0, -0.13], [0, 2.25, 0], [-0.02, 0, 3.0]]}, {"site": "Te1", "mean": -1.87, "tensor": [[-1.56, 0, -0.31], [0, -1.57, 0], [-0.7, 0, -2.49]]}, {"site": "Te2", "mean": -1.9, "tensor": [[-2.29, 0, 0.37], [0, -1.54, 0], [0.63, 0, -1.86]]}, {"site": "S", "mean": -2.14, "tensor": [[-2.04, -0.02, 0.02], [0.15, -2.29, 0.05], [0.01, -0.04, -2.08]]}]}, "ground_state": {"method": "r²SCAN+rVV10", "program": "dft", "energy_above_hull_meV_per_atom": 0, "magnetic_order": "none"}, "notes_on_the_results": {"notes": ["Those differ slightly, which adds to the error of any difference between the runs, and can by itself fail a check.", "The field's k-mesh was a little too coarse. So HSE06's response is corrected by two thirds of the change that r²SCAN shows from that mesh to a converged one, since HSE06's electronic permittivity changed by about that share in our tests. Uncorrected, the mean electronic permittivity is 5.87.", "Where the gap without exact exchange is narrow or closed, as it is here, HSE06's electronic permittivity can be far off."]}, "run_times": {"this_property": ["HSE06 single point (14 atoms, 3×3×3 k-mesh): 26 s on 16 vCPUs (AMD EPYC).", "HSE06 DFPT permittivity and Born charges with their ground state (14 atoms, 3×3×3 k-mesh): 21 min on 32 vCPUs (AMD EPYC).", "r²SCAN DFPT permittivity and Born charges with their ground state (14 atoms, 3×3×3 k-mesh): 2.0 min on 16 vCPUs (AMD EPYC).", "r²SCAN DFPT permittivity and Born charges with their ground state (14 atoms, 60 k-points, further k-points of its own for the field's response): 1.7 min on 16 vCPUs (AMD EPYC).", "Together these used 12 vCPU-hours."]}}